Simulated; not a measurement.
{"formula": "Bi3AsTe3S3", "space_group": "R3m", "property": "surface energy and band edges", "of": {"face": "(0 0 0 1)", "terminations": ["Te, with Bi at 1.83 Å and S at 3.67 Å beneath it as cut", "S, with Bi at 1.40 Å beneath it as cut"]}, "method": {"name": "r²SCAN+rVV10 on a slab", "program": "dft"}, "notes": ["The cut breaks no bond between nearest neighbours.", "The slab's two sides differ, so its energy and stress are their means, and any pair of numbers is in the order of the terminations.", "The slab is bare and stoichiometric. A learned potential (PET-OMat) chose its cut.", "The values leave out spin–orbit coupling.", "The remaining notes are on the crystal's structure and ground state.", "Without spin–orbit coupling, the gap in r²SCAN+rVV10 of a compound of Pb, Bi or Po can be far wider than the real one, as it is in PbTe and Bi₂Te₃.", "With spin–orbit coupling a gap in r²SCAN+rVV10 is usually too narrow, so it needn't be nearer the real one than the gap without."], "caution": "Some of these results are doubtful; see the notes after them.", "values": {"mean_surface_energy_J_per_m2": null, "ionisation_energy_eV": null, "electron_affinity_eV": null}, "structure": {"cell": {"a": 4.109, "c": 58.888}, "sites": [["Bi", "3a", 0, 0, 0], ["Bi", "3a", 0, 0, 0.1049], ["Bi", "3a", 0, 0, 0.4996], ["As", "3a", 0, 0, 0.6104], ["Te", "3a", 0, 0, 0.1977], ["Te", "3a", 0, 0, 0.4072], ["Te", "3a", 0, 0, 0.9176], ["S", "3a", 0, 0, 0.3034], ["S", "3a", 0, 0, 0.6905], ["S", "3a", 0, 0, 0.8029]], "relaxed_in": "r²SCAN+rVV10", "starting_structure": "a calculated one, made by putting other elements into a structure from the Materials Project or the Crystallography Open Database and relaxing it with the learned potential PET-OMat", "slab": {"atoms": 20, "thickness_A": 39.3, "surface_cell": {"a": 4.11, "b": 4.11, "gamma": 120.0}}}, "ground_state": {"method": "r²SCAN+rVV10", "program": "dft", "energy_above_hull_meV_per_atom": 39, "magnetic_order": "none"}, "notes_on_the_results": {"notes": ["As cut, the slab seems to have an electric field inside, from a polar cut or from charge that passes between its sides, and it wasn't relaxed. Another termination of this face needn't have one. Such a field tilts a slab's levels, and makes its energy depend on its thickness. So its figures are unreliable, and none is given as a value."], "on_the_method": {"known_error": "None applies, since it gives no value."}}, "run_times": {"this_property": ["The learned potential PET-OMat, first guess at the structure, which DFT may not use (10 atoms): 9 s on 4 vCPUs (Intel Xeon).", "The learned potential PET-OMat, screening and relaxations of candidate slabs (at most 128 atoms, 14 faces): 4.9 min on 16 vCPUs (Intel Xeon).", "r²SCAN+rVV10 single point, 2 runs (20 atoms, 49 k-points, cell with vacuum): 10 s each on 16 vCPUs (AMD EPYC).", "r²SCAN+rVV10 single point (10 atoms, 98 k-points): 19 s on 4 vCPUs (AMD EPYC).", "r²SCAN+rVV10 single point with band energies, 2 runs (10 atoms, bands at 1 k-point): 9 s (100 k-points) and 10 s (64 k-points) on 4 vCPUs (AMD EPYC).", "HSE06 single point with band energies (10 atoms, 64 k-points, bands at 2 k-points): 41 s on 16 vCPUs (AMD EPYC).", "HSE06 single point with band energies (10 atoms, 64 k-points, bands at 3 k-points): 83 s on 16 vCPUs (AMD EPYC).", "Together these used 2.0 vCPU-hours.", "These runs were for 2 cuts of its faces together."]}}